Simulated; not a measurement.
{"formula": "Rb2Gd2TeS3", "space_group": "P3m1", "property": "refractive index and optical absorption", "method": {"name": "r²SCAN+rVV10 by independent particles, moved to HSE06's gap, without excitons, local fields, phonons or spin–orbit coupling", "program": "dft", "known_error": "We have no test on magnets, and in our tests on 54 other crystals with direct gaps over 1.2 eV, it missed the refractive index measured below the gap by 3% on average."}, "notes": ["In a magnet one shift for all transitions is crude, and those within an ion's own shell, which colour many such crystals, are missing. If p, d or f levels of Te form a band edge, spin–orbit coupling mixes them, which can brighten a weak or forbidden transition, though not one that parity forbids, and can shrink the spread between polarisations. r²SCAN+rVV10 misplaces the f levels of Gd, so the transitions from or to them are unreliable.", "The onsets share the error of HSE06's gap. In our tests on 150 semiconductors to which it gave 1 to 4 eV, HSE06 missed the measured gap by 0.3 eV on average, and was up to about 1 eV too narrow in ionic ones.", "The remaining notes are on the crystal's structure and ground state.", "The gap in r²SCAN+rVV10 is typically 20 to 30% too narrow, by our tests.", "With spin–orbit coupling a gap in r²SCAN+rVV10 is usually too narrow, so it needn't be nearer the real one than the gap without.", "r²SCAN+rVV10 can choose the wrong magnetic order, or give one to a crystal that really has none."], "caution": "Some of these results are doubtful; see the notes after them.", "structure": {"cell": {"a": 4.179, "c": 15.727}, "sites": [["Rb", "1a", 0, 0, 0], ["Rb", "1b", "1/3", "2/3", 0.4772], ["Gd", "1c", "2/3", "1/3", 0.2385], ["Gd", "1c", "2/3", "1/3", 0.7626], ["Te", "1a", 0, 0, 0.6424], ["S", "1a", 0, 0, 0.3306], ["S", "1b", "1/3", "2/3", 0.1461], ["S", "1b", "1/3", "2/3", 0.8528]], "relaxed_in": "r²SCAN+rVV10", "starting_structure": "a calculated one from the Open Quantum Materials Database"}, "values": {"refractive_index_at_long_wavelengths": 2.32, "electronic_permittivity": 5.38, "refractive_index_at_589_nm": 2.56, "refractive_index_at_589_nm_by_polarisation": {"across c": 2.64, "along c": 2.37}, "birefringence_at_long_wavelengths": 0.133, "birefringence_at_589_nm": 0.288, "abbe_number": null, "onset_of_direct_absorption_at_1_per_μm_eV": 2.44, "onset_above_band_gap_eV": 0.68, "onset_of_direct_absorption_at_10_per_μm_eV": 2.66, "direct_absorption_at_589_nm_per_μm": 0.31, "efficiency_of_an_ideal_solar_cell_0.5_μm_thick_by_direct_absorption_percent": 13.6}, "ground_state": {"method": "r²SCAN+rVV10", "program": "dft", "energy_above_hull_meV_per_atom": 27, "magnetic_order": "antiferromagnetic", "kind_of_order_is_decided_in_this_method": false}, "notes_on_the_results": {"notes": ["Every transition is moved up by 0.39 eV, which makes the least direct gap 1.77 eV, as in HSE06. That is also its band gap.", "The transition across r²SCAN+rVV10's least direct gap is weak: its Kane energy 2|p|²/m is 0.07 eV, as a mean over polarisations (0.10 across c and 0.00 along c). That is summed over the 2 transitions within about 0.03 eV of the lowest. The first transition at that point whose mean Kane energy is 1 eV or more lies 1.38 eV higher.", "Direct absorption that is under 1 per μm, but can still matter in a thick piece, begins at the least direct gap of 1.77 eV.", "Some polarisation reaches 1 per μm at 2.13 eV, and at 2.95 eV all of them do, a spread of 0.82 eV. By axis, it is first reached at 2.38 eV across c and 2.95 eV along c.", "Up to 9 eV, the mean ε₂, smoothed by 0.1 eV, has peaks of 2.5 at 2.8 eV, 5.1 at 4.5 eV and 6.9 at 6.9 eV.", "Light of 589 nm lies above the direct gap, so the index there is the real part of a complex one, which we haven't tested and which can change fast with the wavelength. The mean index rises by 0.3946 from 656 to 486 nm, for an Abbe number of 3.9, which doesn't count, since the crystal absorbs at or near those wavelengths.", "Sunlight (AM1.5G) offers 20.6 mA/cm² above the band gap of 1.77 eV, of which a film 500 nm thick on a mirror, with no reflection at its front, absorbs 10.2. With only the radiative loss of a perfect absorber with that gap, a film's efficiency would be 13.6%.", "The order of its spins splits polarisations that the given structure makes alike, so the spread of the onsets is unsure, and the birefringence may owe something to that order.", "Spin–orbit coupling, which is left out, narrows the band gap by an estimated 0.22 eV, and may move the onsets by as much. The absorption at 589 nm could then be much stronger.", "The remaining notes are on the crystal's structure and ground state.", "The magnetic order is undecided, since the lowest states are too close to rank with confidence.", "The gap depends on the order: in r²SCAN+rVV10 and on the same k-points, another state, with a net moment of 7.0 μB per formula unit, has a gap that is 0.23 eV narrower."]}, "run_times": {"this_property": ["HSE06 single point with band energies (16 atoms, 18 k-points, bands at 6 k-points, spin-polarised): 2.5 min on 16 vCPUs (Intel Xeon).", "PBEsol+U single point (16 atoms, 6 k-points, spin-polarised): 14 s on 4 vCPUs (Intel Xeon).", "HSE06 single point (16 atoms, 18 k-points, spin-polarised): 66 s on 16 vCPUs (Intel Xeon).", "r²SCAN+rVV10 single point with independent-particle optics (16 atoms, 144 k-points, 220 bands, k·p interpolation between the k-points, spin-polarised): 1.9 min on 16 vCPUs (AMD EPYC).", "r²SCAN+rVV10 single point with independent-particle optics (16 atoms, 144 k-points, 1 k-point for the optics, 74 empty bands, spin-polarised): 59 s on 16 vCPUs (AMD EPYC).", "Together these used 1.7 vCPU-hours."]}}